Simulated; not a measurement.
{"formula": "WMoRh4", "space_group": "C2/m", "property": "optical response and colour of a metal", "method": {"name": "r²SCAN", "program": "dft", "known_error": "In our tests on 21 metals, its reflectance near 633 nm missed the measured one by 4 percentage points in the median, but by 19 to 28 in copper, TiN and AuAl₂, and in an earlier test by 38 in VN."}, "notes": ["The spectrum is that of independent particles, without local fields or spin–orbit coupling. The free electrons' damping isn't calculated, but taken as 0.1 eV. The transitions between bands are smeared by 0.1 eV, and their lifetimes, which would smooth peaks and dips, are left out.", "A reflectance is a flat surface's at normal incidence, and the colour is that of its mirror reflection in daylight. They and ε are means over polarisations. The film is free-standing and has that mean ε, and the sunlight is AM1.5G. The sphere is far smaller than the wavelength, and a value for a range is a mean over photon energy. The dip is the lowest clear local minimum from 390 to 750 nm, and its place is only rough.", "The lowest plasmon is taken as the first energy at which ε₁ rises through zero with an ε₂ under 2, or under 5 if that zero is sharp. The strongest peak of energy loss can lie far higher. Over 8 eV ε₁ often grazes zero, so the plasmon can be many eV wide, and another zero could have counted. Its energy hasn't been tested against measurement."], "values": {"unscreened_plasma_energy_of_free_electrons_eV": 6.26, "least_unscreened_plasma_energy_over_polarisations_eV": 4.62, "polarisation_of_plasmon_and_onset": "in the direction in which the crystal conducts best", "lowest_plasmon_eV": 9.86, "interband_onset_eV": null, "reflectance_percent": {"450 nm": 69, "550 nm": 63, "633 nm": 67, "650 nm": 67}, "permittivity_at_633_nm": {"ε1": -3.1, "ε2": 44}, "dip_in_reflectance": {"wavelength_nm": 540, "reflectance_percent": 63}, "interband_ε2": {"0.5 eV": 62, "0.75 eV": 56, "1 eV": 54, "1.25 eV": 50, "1.5 eV": 47, "2 eV": 42, "3 eV": 32, "5 eV": 8.8}, "plasmonic_quality_−ε1/ε2_at_633_nm": 0.07, "colour_CIELAB": {"L*": 84, "a*": 3, "b*": -4, "C*": 5}, "sunlight_absorbed_by_an_opaque_piece_percent": 31, "daylight_through_a_10_nm_film_percent": 9, "width_of_hyperbolic_range_eV": 0.0, "absorption_of_a_small_sphere_in_water_um2_per_um3": {"400 to 700 nm": 6.6, "700 to 1350 nm": 2.6}, "mean_interband_ε2_from_800_to_2500_nm": 53}, "structure": {"cell": {"a": 8.699, "b": 3.812, "c": 5.446, "beta": 108.24}, "sites": [["W", "2a", 0, 0, 0], ["Mo", "2c", 0, 0, 0.5], ["Rh", "4i", 0.3344, 0, 0.167], ["Rh", "4i", 0.3352, 0, 0.6678]], "relaxed_in": "r²SCAN", "starting_structure": "a calculated one from the Alexandria database"}, "ground_state": {"method": "r²SCAN", "program": "dft", "energy_above_hull_meV_per_atom": 81, "magnetic_order": "none"}, "notes_on_the_results": {"notes": ["The free electrons' plasma energy is 6.26 eV (7.7 along c, 6.1 along b and 4.6 perpendicular to the bc plane). The plasmon is given for light polarised in the direction in which the crystal conducts best. With the transitions between bands, the lowest plasmon lies at 9.86 eV, where that polarisation's ε₁ rises through zero and ε₂, with the free electrons' part, is 1.4.", "For light polarised in the direction in which the crystal conducts best, the ε₂ of the transitions between bands is already over 1 at 0.3 eV, the lowest energy that is looked at, so no onset is given. A clear window, in which it stays under 1 just above the plasmon, is looked for only where the plasmon lies under 5 eV.", "At 633 nm, by axis, ε is −9.2 + 34i along c, −0.21 + 38i along b and 0.20 + 59i perpendicular to the bc plane. Depending on the polarisation, the reflectance runs from 64 to 69%, a contrast of 6 points by the unrounded values.", "The absorption of a small sphere of it in water has no strong, clear peak between 0.5 and 5 eV, but rises to 43 μm² per μm³ by 5 eV. The sphere's plasmon needs ε₁ near −3.5 and a small ε₂.", "From 0.68 eV to 1.96 eV, ε₁ is negative for one polarisation and positive for another, and that is the widest of several such stretches. But to count as hyperbolic it has to be larger in size than ε₂ in both, and no such range is 0.05 eV wide. Within that stretch it comes nearest at 1.72 eV, where ε is −14 + 41i along c and 16 + 52i perpendicular to the bc plane."]}, "run_times": {"this_property": ["r²SCAN single point with independent-particle optics (6 atoms, 784 k-points, 107 bands, k·p interpolation between the k-points): 3.4 min on 4 vCPUs (Intel Xeon)."]}}